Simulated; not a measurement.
{"formula": "CuSbS2", "space_group": "Pnma", "property": "the optical frequencies, with the atoms that move in each", "method": {"name": "lattice dynamics at Γ, starting from the crystal as relaxed in vdW-DF3-opt2", "program": "VASP 6.6.1", "run_in": "vdW-DF3-opt2", "as_run": ["VASP calculated the vibrations at Γ from displacements in vdW-DF3-opt2, for the relaxed crystal."], "in_general": "The harmonic frequencies at the zone centre of the primitive cell are calculated in the ground state's own method and magnetic order, for a metal or an insulator. They leave out the longitudinal shift, anharmonicity and the rest of the zone, so they can't show that a crystal is stable. Against 15 or more crystals' measurements, r²SCAN's and HSE06's highest frequency was typically 2 or 3% off, more if soft. Our DFT code gives the force constants, or VASP the forces on displaced atoms, from which our own scripts take them. The scripts impose the crystal's symmetry and the acoustic sum rule, and find the modes."}, "notes": ["VASP calculated the vibrations at Γ from displacements in vdW-DF3-opt2, for the relaxed crystal."], "structure": {"cell": {"a": 6.077, "b": 3.8, "c": 14.371}, "sites": [["Cu", "4c", 0.2474, 0.25, 0.1727], ["Sb", "4c", 0.2745, 0.25, 0.9391], ["S", "4c", 0.1232, 0.25, 0.3228], ["S", "4c", 0.3752, 0.25, 0.5969]], "relaxed_in": "vdW-DF3-opt2", "starting_structure": "a measured one from the Crystallography Open Database"}, "values": {"lowest_optical_vibration_at_Γ_in_cm⁻¹": 29, "highest_vibration_at_Γ_without_the_longitudinal_shift_in_cm⁻¹": 332}, "notes_on_the_results": {"notes": ["Optical vibrations at Γ in cm⁻¹, each with the element that has the largest share of its kinetic energy: 29 (78% Sb), 38 (84% Sb), 42 (88% Sb), 43 (63% Sb), 51 (51% Cu), 58 (47% Cu), 62 (79% Cu), 62 (72% Cu), 63 (67% Sb), 67 (79% Cu), 68 (53% Sb), 76 (43% Cu), 86 (55% Cu), 103 (63% Sb), 105 (70% Sb), 126 (61% Cu), 126 (67% Cu), 130 (73% Cu), 142 (76% Cu), 145 (38% Cu), 147 (59% Cu), 167 (60% S), 171 (95% S), 173 (74% S), 182 (80% S), 193 (75% S), 200 (88% S), 202 (87% S), 222 (90% S), 236 (80% S), 245 (76% S), 246 (87% S), 250 (79% S), 253 (82% S), 254 (82% S), 270 (85% S), 276 (84% S), 300 (87% S), 304 (88% S), 307 (88% S), 310 (89% S), 310 (90% S), 316 (93% S), 324 (91% S), 332 (87% S). In a polar crystal these are the transverse frequencies.", "Each element's frequency in cm⁻¹, if one of its atoms moved in every primitive cell, all in step, with the other atoms held, as a root mean square over sites and directions: Cu 132, Sb 121 and S 240. That leaves out the forces between an atom and its own copies, the nearest 3.8 Å away, so an atom that moved alone could be far faster. The root mean square of all the frequencies at Γ, with the three acoustic ones as zero, is 192 cm⁻¹."]}, "run_times": {"this_calculation": ["VASP, vdW-DF3-opt2 forces in one displaced cell for Γ phonons, 32 runs (16 atoms): from 3.4 min (80 k-points) to 22 min (264 k-points) on 16 vCPUs, summing to 4.8 h."]}}